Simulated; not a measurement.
{"formula": "Sc5PTe4", "space_group": "R-3m", "property": "optical response and colour of a metal", "method": {"name": "r²SCAN", "program": "dft", "known_error": "In our tests on 21 metals, its reflectance near 633 nm missed the measured one by 4 percentage points in the median, but by 19 to 28 in copper, TiN and AuAl₂, and in an earlier test by 38 in VN."}, "notes": ["The spectrum is that of independent particles, without local fields or spin–orbit coupling. The free electrons' damping isn't calculated, but taken as 0.1 eV. The transitions between bands are smeared by 0.1 eV, and their lifetimes, which would smooth peaks and dips, are left out.", "A reflectance is a flat surface's at normal incidence, and the colour is that of its mirror reflection in daylight. They and ε are means over polarisations. The film is free-standing and has that mean ε, and the sunlight is AM1.5G. The sphere is far smaller than the wavelength, and a value for a range is a mean over photon energy. The dip is the lowest clear local minimum from 390 to 750 nm, and its place is only rough.", "The lowest plasmon is taken as the first energy at which ε₁ rises through zero with an ε₂ under 2, or under 5 if that zero is sharp. The strongest peak of energy loss can lie far higher. Over 8 eV ε₁ often grazes zero, so the plasmon can be many eV wide, and another zero could have counted. Its energy hasn't been tested against measurement."], "values": {"unscreened_plasma_energy_of_free_electrons_eV": 3.14, "least_unscreened_plasma_energy_over_polarisations_eV": 2.38, "polarisation_of_plasmon_and_onset": "across c", "lowest_plasmon_eV": 16.82, "interband_onset_eV": null, "reflectance_percent": {"450 nm": 29, "550 nm": 25, "633 nm": 20, "650 nm": 19}, "permittivity_at_633_nm": {"ε1": 4.0, "ε2": 3.8}, "dip_in_reflectance": {"wavelength_nm": 670, "reflectance_percent": 18}, "interband_ε2": {"0.5 eV": 41, "0.75 eV": 16, "1 eV": 6.4, "1.25 eV": 4.5, "1.5 eV": 3.9, "2 eV": 3.8, "3 eV": 6.8, "5 eV": 9.1}, "colour_CIELAB": {"L*": 56, "a*": -3, "b*": -7, "C*": 8}, "sunlight_absorbed_by_an_opaque_piece_percent": 56, "daylight_through_a_10_nm_film_percent": 60, "width_of_hyperbolic_range_eV": 0.0, "absorption_of_a_small_sphere_in_water_um2_per_um3": {"400 to 700 nm": 13, "700 to 1350 nm": 19}, "mean_interband_ε2_from_800_to_2500_nm": 12}, "structure": {"cell": {"a": 4.036, "c": 51.207}, "sites": [["Sc", "3a", 0, 0, 0], ["Sc", "6c", 0, 0, 0.1917], ["Sc", "6c", 0, 0, 0.4018], ["P", "3b", 0, 0, 0.5], ["Te", "6c", 0, 0, 0.1031], ["Te", "6c", 0, 0, 0.299]], "relaxed_in": "r²SCAN", "starting_structure": "a calculated one, made by putting other elements into a structure from the Materials Project or the Crystallography Open Database and relaxing it with the learned potential PET-OMat"}, "ground_state": {"method": "r²SCAN", "program": "dft", "energy_above_hull_meV_per_atom": 72, "magnetic_order": "none"}, "notes_on_the_results": {"notes": ["The free electrons' plasma energy is 3.14 eV (3.5 across c and 2.4 along c). The plasmon is given for light polarised across c, where the crystal conducts best. That polarisation's ε₁ first rises through zero at 1.67 eV, but with an ε₂ of 3.3 that is too damped to count as a plasmon. With such a loss a zero counts only if its width is under a fifth of its energy, and this one's width is 0.49 eV. The lowest zero that is sharp, or has little loss, is the plasmon at 16.82 eV.", "Up to 8 eV, the mean ε₂ of the transitions between bands has a local peak of 10 at 4.2 eV. For light polarised across c, the ε₂ of the transitions between bands is already over 1 at 0.3 eV, the lowest energy that is looked at, so no onset is given. A clear window, in which it stays under 1 just above the plasmon, is looked for only where the plasmon lies under 5 eV.", "At 633 nm, depending on the polarisation, it reflects 18% across c and 23% along c, a contrast of 5 points.", "Between 0.5 and 5 eV, a small sphere of it in water absorbs with its most prominent peak at 1.47 eV, where its cross-section for each volume is 34 μm² per μm³ and ε is −2.9 + 3.8i for the polarisation that absorbs most. By 5 eV that cross-section has risen further, to 46. The sphere's plasmon needs ε₁ near −3.5 and a small ε₂.", "From 5.85 eV to 6.09 eV, ε₁ is negative for one polarisation and positive for another, and that is the widest of several such stretches. But to count as hyperbolic it has to be larger in size than ε₂ in both, and no such range is 0.05 eV wide. Within that stretch it comes nearest at 6.00 eV, where ε is 0.81 + 7.1i across c and −0.07 + 6.7i along c."]}, "run_times": {"this_property": ["r²SCAN single point with independent-particle optics (10 atoms, 242 k-points, 121-point k-mesh for the optics, 156 bands, k·p interpolation between the k-points): 66 s on 4 vCPUs (AMD EPYC)."]}}